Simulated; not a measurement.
{"formula": "CrI3", "space_group": "R-3", "property": "lattice thermal conductivity", "of": {"temperature_K": 600}, "method": {"name": "the phonons' Boltzmann equation with three-phonon, four-phonon and isotope scattering but none by spins, and wave-like tunnelling between branches, on forces from r²SCAN+U+rVV10", "program": "The DFT code, phono3py 4.13 and FourPhonon 1.3, with our own scripts for the force constants", "known_error": "In our test of r²SCAN+rVV10 near 300 K on 14 crystals of layers or chains, and none of molecules, it was typically a factor of 1.4 from the measured value, and mostly too high. None of those was a metal or a magnet, or held hydrogen."}, "notes": ["The conductivity is a mean over directions, for the perfect lattice as it is at 0 K, whether or not that survives to this temperature.", "The force constants were fitted to the forces in 170 randomly displaced supercells, with Born charges found by perturbation theory with PBEsol+U, on the crystal as relaxed in that, with a U of 2.8 eV on Cr.", "Across weak bonds the value is the least sure: in three layered crystals, other random supercells moved it by 11 to 24%, and the ratio of the best direction to the worst by up to 37%.", "The forces are those of the ferromagnetic state that was calculated, at 0 K. Heat that the spins carry is left out, and so is their scattering of phonons. That scattering would lower the lattice's part, above all where the spins are disordered. In our test at 300 K, MnF₂, MnO and MnTe, and NiO and Fe₂O₃ with a U, came out at 0.7 to 1.4 times their measured conductivities, but Cr₂O₃ at 3.4 times.", "The strongest bonds set the cubic forces' share, which says little of a loosely held atom.", "The carriers' medians are weighted by the heat that each mode carries, and that of the free path needn't be the product of the other two. These medians follow whichever modes still carry the heat, so more scattering can raise them.", "The carriers' speed along a direction is only its part that way, and the figures that name no direction are of the mean.", "Branches are counted from the lowest at each wavevector.", "The phonons' mesh has 1,089 wavevectors, and a listed mode's share of the heat is that of all its equivalent wavevectors together. The modes nearest Γ also stand for the longer waves that the mesh misses, so their shares, and those of the lowest frequencies, depend on the mesh.", "Tunnelling between branches is in the conductivity, and is left out of the shares of the heat and of the medians.", "The heat capacity and the diffusivity too are the vibrations' alone.", "Wavevectors q are in the reciprocal axes of the conventional cell.", "The values leave out spin–orbit coupling.", "The remaining notes are on the crystal's structure and ground state.", "In our tests on five chlorides and bromides, the gap in r²SCAN with a U was up to 1.5 eV too narrow.", "With spin–orbit coupling a gap in r²SCAN+U+rVV10 is usually too narrow, so it needn't be nearer the real one than the gap without.", "r²SCAN+U+rVV10 can choose the wrong magnetic order, or give one to a crystal that really has none."], "caution": "Some of these results are doubtful; see the notes after them.", "values": {"conductivity_W_per_m_K": 1.2, "conductivity_by_axis_W_per_m_K": {"a": 1.6, "b": 1.6, "c": 0.31}, "isotopically_pure_conductivity_W_per_m_K": 1.2, "conductivity_in_100_nm_grains_W_per_m_K": 0.97, "conductivity_by_axis_within_one_100_nm_grain_W_per_m_K": {"a": 1.3, "b": 1.3, "c": 0.25}, "frequency_below_which_heat_is_carried_in_100_nm_grains_cm-1": {"50%": 38, "90%": 86}, "percent_of_heat_by_the_lowest_three_branches_in_100_nm_grains": 68, "lattice_thermal_diffusivity_mm2_per_s": 0.99, "isochoric_heat_capacity_MJ_per_m3_K": 1.19, "heat_carriers": {"median_free_path_nm": 12, "median_speed_km_per_s": 1.4, "median_lifetime_ps": 7.4, "percent_of_heat_capacity_that_carries_half_the_heat": 2.7}, "heat_carriers_along_the_best_direction": {"median_speed_km_per_s": 1.2, "median_lifetime_ps": 7.2, "percent_of_heat_capacity_that_carries_half_the_heat": 2.0}, "heat_carriers_along_the_worst_direction": {"median_speed_km_per_s": 1.0, "median_lifetime_ps": 12, "percent_of_heat_capacity_that_carries_half_the_heat": 0.32}, "frequency_below_which_heat_is_carried_cm-1": {"50%": 33, "90%": 84}, "percent_of_heat_by_frequency_cm-1": {"0 to 10": 4, "10 to 20": 23, "20 to 30": 17, "30 to 40": 16, "40 to 50": 12, "50 to 60": 5, "60 to 70": 5, "70 to 80": 8, "80 to 90": 4, "90 to 100": 5, "over 100": 2}, "percent_of_heat_by_branch": {"1": 18, "2": 22, "3": 32, "4": 2, "5": 3, "6": 3, "7 to 24": 20}, "modes_that_carry_the_most_heat": [{"branch": 3, "at": "q = (1/11, 0, 0)", "equivalent_wavevectors": 6, "frequency_cm-1": 15, "speed_km_per_s": 3.0, "lifetime_ps": 43, "percent_of_heat": 5.1}, {"branch": 2, "at": "q = (1/11, 0, 0)", "equivalent_wavevectors": 6, "frequency_cm-1": 9, "speed_km_per_s": 1.8, "lifetime_ps": 68, "percent_of_heat": 3.0}, {"branch": 3, "at": "q = (1/11, 0, 1/3)", "equivalent_wavevectors": 6, "frequency_cm-1": 17, "speed_km_per_s": 2.6, "lifetime_ps": 22, "percent_of_heat": 1.9}, {"branch": 3, "at": "q = (0, 1/11, 1/3)", "equivalent_wavevectors": 6, "frequency_cm-1": 17, "speed_km_per_s": 2.6, "lifetime_ps": 20, "percent_of_heat": 1.8}, {"branch": 1, "at": "q = (0, 1/11, 1/3)", "equivalent_wavevectors": 6, "frequency_cm-1": 11, "speed_km_per_s": 1.7, "lifetime_ps": 40, "percent_of_heat": 1.4}, {"branch": 1, "at": "q = (1/11, 0, 1/3)", "equivalent_wavevectors": 6, "frequency_cm-1": 11, "speed_km_per_s": 1.7, "lifetime_ps": 36, "percent_of_heat": 1.3}, {"branch": 3, "at": "q = (2/11, −1/11, 1/3)", "equivalent_wavevectors": 6, "frequency_cm-1": 26, "speed_km_per_s": 2.6, "lifetime_ps": 15, "percent_of_heat": 1.1}, {"branch": 3, "at": "q = (1/11, 1/11, 0)", "equivalent_wavevectors": 6, "frequency_cm-1": 26, "speed_km_per_s": 2.8, "lifetime_ps": 13, "percent_of_heat": 1.0}], "heat_capacity_weighted_anharmonic_linewidth_percent_of_frequency": 2.6, "cubic_forces_at_classical_thermal_displacements_percent_of_harmonic": 25, "four_phonon_percent_of_heat_carrying_phonons_scattering": 14, "tunnelling_percent_of_conductivity": 7}, "structure": {"cell": {"a": 6.914, "c": 19.917}, "sites": [["Cr", "6c", 0, 0, 0.1663], ["I", "18f", 0.0014, 0.3518, 0.4212]], "relaxed_in": "r²SCAN+U+rVV10 (U = 1 eV on Cr)", "starting_structure": "a calculated one from the Open Quantum Materials Database"}, "ground_state": {"method": "r²SCAN+U+rVV10", "program": "dft", "energy_above_hull_meV_per_atom": 0, "magnetic_order": "ferromagnetic"}, "notes_on_the_results": {"notes": ["The conductivity would be 17% higher without four-phonon scattering, and 4% lower in the relaxation-time approximation.", "Our own correction for the longest sound waves, which phono3py's mesh samples poorly, gives 7% of the conductivity.", "The grains' walls are taken to scatter every phonon. The conductivity in grains includes 0.08 W/(m K) of tunnelling, which was calculated again with the walls' scattering added to the modes' widths. The values by axis within one grain include tunnelling.", "Tunnelling isn't calculated again for the mean values without four-phonon scattering and with one isotope of each element, but is held at 0.08 W/(m K).", "By the fitted force constants, the lowest optical mode at Γ is 54 cm⁻¹, with 100% of its kinetic energy on I; and the lowest mode of the waves that double the cell, at q = (0, 0, 3/2), is 18 cm⁻¹, moving the atoms mostly perpendicular to c, with 87% of its kinetic energy on I and 13% on Cr. Under 40 cm⁻¹ the fit can be off by tens of cm⁻¹, and can hide a weak instability. A mode can be low because its atoms are heavy, so these shares needn't show which atom is held most loosely.", "A separate calculation of its harmonic spectrum, by frozen waves, found no imaginary mode at its own wavevectors."]}, "run_times": {"this_property": ["Drawing of randomly displaced supercells: 1 s on 4 vCPUs (AMD EPYC).", "r²SCAN+U+rVV10 single point, 174 runs (spin-polarised): from 16 s (32 atoms, 9 k-points) to 73 s (40 atoms, 18 k-points) on 16 vCPUs (AMD EPYC), summing to 77 min.", "PBEsol+U single point, 2 runs (8 atoms, spin-polarised): 12 s (50 k-points) and 29 s (200 k-points) on 4 vCPUs.", "PBEsol+U relaxation, 2 runs (8 atoms, spin-polarised): 10 s (81 k-points, 6 steps) and 10 s (196 k-points, 2 steps) on 16 vCPUs (AMD EPYC).", "PBEsol+U single point with band energies (8 atoms, 196 k-points, bands at 91 k-points, spin-polarised): 20 s on 16 vCPUs (AMD EPYC).", "PBEsol+U single point with band energies, 2 runs (8 atoms, 196 k-points, spin-polarised): 31 s (bands at 29 k-points) and 32 s (bands at 30 k-points) on 4 vCPUs (AMD EPYC).", "PBEsol+U DFPT permittivity and Born charges with their ground state (8 atoms, 98 k-points, further k-points of its own for the field's response, spin-polarised): 43 s on 16 vCPUs (AMD EPYC).", "phono3py and FourPhonon, phonon Boltzmann transport with three-phonon scattering and randomly sampled four-phonon processes, after a fit of force constants to given forces (8 atoms, 1,089 three-phonon q-points): 2.3 min on 16 vCPUs (AMD EPYC).", "Together these used 22 vCPU-hours."]}}